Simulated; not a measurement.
{"formula": "Tb3Au3Sb4", "space_group": "I-43d", "property": "band gap", "method": {"name": "HSE06, without phonons or spin–orbit coupling, but for the values that name the coupling", "program": "our DFT code", "known_error": "In our tests on six semiconductors with 4f electrons in the core, HSE06's gap was narrower than the measured one, mostly an edge of absorption, by 0.35 eV on average and by up to 0.6."}, "notes": ["HSE06's band edges were sought on its k-mesh, at points where the ground state's bands lie at or near their edges, and where its own levels pointed to a narrower gap. So a place that symmetry doesn't fix is usually taken from those bands, and is only rough.", "Real 4f levels can lie within the gap, and absorb light below it.", "Coordinates of k are in the reciprocal axes of the conventional cell.", "The remaining notes are on the crystal's structure and ground state.", "Tb is calculated as trivalent, with its 4f electrons held in the core, so their moment and levels are left out. Its PAW file is pslibrary's, regenerated with an added f projector that was set by agreement with VASP.", "The ground state's values with spin–orbit coupling are our DFT code's without it, plus the changes that VASP finds in r²SCAN, since our DFT code can't add it with our PAW files that hold 4f electrons in the core."], "values": {"band_gap_eV": 0.94, "gap_type": "indirect", "valence_top_at": "near k = (0.29, 0.29, 0)", "conduction_bottom_at": "Γ", "least_direct_gap_eV": 1.12, "least_direct_gap_at": "Γ", "band_gap_with_spin_orbit_eV": 0.85, "least_direct_gap_with_spin_orbit_eV": 1.0}, "structure": {"cell": {"a": 9.904}, "sites": [["Tb", "12a", 0.375, 0, 0.25], ["Au", "12b", 0.875, 0, 0.25], ["Sb", "16c", 0.0871, 0.0871, 0.0871]], "relaxed_in": "r²SCAN", "starting_structure": "a calculated one from the Open Quantum Materials Database"}, "ground_state": {"method": "r²SCAN", "program": "our DFT code", "energy_above_hull_meV_per_atom": 0, "band_gap_eV": 0.77, "band_gap_with_spin_orbit_eV": 0.68, "magnetic_order_without_4f_moments": "none"}, "notes_on_the_results": {"notes": ["At their nearest, the two edges' k-points lie 0.26 Å⁻¹ apart.", "The gap with spin–orbit coupling is HSE06's, less the 0.09 eV that the coupling takes from the gap in VASP's r²SCAN on this structure. That is only an estimate. The least direct gap with it is estimated in the same way. The coupling can't be added in our DFT code, since our PAW files with 4f electrons in the core are only scalar-relativistic."]}, "run_times": {"this_property": ["Our DFT code, HSE06 single point with band energies (20 atoms, 32 k-points, bands at 1 k-point): 5.8 min on 16 vCPUs (AMD EPYC)."]}}